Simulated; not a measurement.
{"property": "capture of carriers at a defect's level", "host": "α-quartz SiO₂", "formula": "SiO2", "space_group": "P3_221", "defect": "C on a site of O next to Ga on a site of Si", "symbol": "C_O–Ga_Si", "level": "(0/-1)", "method": "Every value is calculated by DFT, and not measured, in our plane-wave PAW DFT code. Each is under its method's name: the screened hybrid HSE06; DD-r²SCAN, which is r²SCAN with a share of 1/ε∞ = 0.417 of unscreened exact exchange; the middle-range hybrid HISS; or plain r²SCAN, whose gap is too narrow. The cell has 144 sites, on r²SCAN's lattice, with one mean-value k-point and smooth cutoffs centred on 510 eV (HSE06 and HISS) and 540 eV (DD-r²SCAN and r²SCAN). Each charge's start came from a search of many sites, shapes and spins in r²SCAN and HSE06, on an earlier build. HSE06 relaxed those starts. To find two states that a downhill path joins, one charge's structure is then given the other charge and relaxed. Each method relaxed both states at those spins, and followed each along the line through the minima, with closed shells kept unpolarised. Lower electronic states were searched for at both minima's structures, and not at the other points. The points take a looser SCF tolerance than the default, which moved a test's energy by under 0.2 meV. Where the carrier leaves its orbital on the defect, the difference of the two curves is extended as a straight line. Levels have Kumagai and Oba's correction (Phys. Rev. B 89, 195205), and count from that method's own band edges. The ions beyond the cell are added, as a second vibration that a point charge displaces, to the relaxation energies, Huang–Rhys factors, light, barriers and cross-sections. Cross-sections follow Alkauskas, Yan and Van de Walle (Phys. Rev. B 90, 075202), on each method's anharmonic curves. All take HSE06's electron–phonon coupling with the bands within 26 meV of the edge, uncorrected for the cell's charge, and a point charge's Sommerfeld factor at HSE06's harmonic mean mass. That analysis is by our own code. There is no spin–orbit coupling, dispersion term, vibrational entropy or narrowing of the gap by vibrations.", "lab_check": {"result": "This kind missed most of the marks that were set before it was compared with measurements. Only its levels passed. The figures are HSE06's, mostly for Si, Ge and GaN, and no gate oxide or silicon nitride was checked.", "levels": "Passed in HSE06 and DD-r²SCAN, and missed in the other two. 55 of 57 were found, and missed by 0.13 eV on average (10% of the gap), and by up to 0.67. DD-r²SCAN's missed by 0.13, HISS's by 0.18 and r²SCAN's by 0.28. Differences within a host missed by 0.14 eV, which is 90% of their mean size, though those over 0.2 eV had the right sign in 93% of pairs. The only three in oxides (Ga₂O₃ and ZnO) were all about 0.4 eV too shallow (34 to 71% of their depth). HSE06's gaps of GaN and AlN are 8% too narrow, and the other hybrids' 5 to 16% too wide. Oxides' gaps may be further off.", "relaxation_energies": "Missed. 20 were too large by 0.17 eV on average (53% of the measured mean), as an offset and not a factor, and the other hybrids' were larger still. In GaN about 0.07 eV of that comes from how the measured ones are defined. Changes within a host were good to 28%, and those over 0.1 eV had the right sign in 96% of pairs. Ten phonon energies were 37% too low, largely as they leave out the ions beyond the cell.", "light": "Missed. All 16 energies were too low, by 0.45 eV on average (17%; DD-r²SCAN's missed by 12% and HISS's by 11%) and by up to 1.3 in ZnO, though changes over 0.2 eV within a host all had the right sign. Ten widths in GaN were within 11% on average, but their order was unreliable.", "cross_sections": "Missed badly. 30 of 44 got a value. The 16 that release under three times their relaxation energy were off by a median factor of 10, and by up to 10⁵. The other 14 were off by a median factor of about 6,000, and by up to 10¹⁰ or more, nearly all too low, as were all 7 at attractive centres.", "barriers": "Missed. The cross-sections' own had a value for only 11, which missed by 0.02 eV on average, or as much as their size. Of the 16 classical barriers on the curves, 8 were under 0.1 eV, and the rest were 0.12 to 2.3 eV. So a high barrier or a small cross-section here doesn't show that the real capture is slow."}, "known_error": "A random sample, of 69 levels of 25 defects, was repeated in HSE06 in a cell about twice as large, at one k-point. In gaps over 2 eV the levels moved by 0.3% of the gap on average, the relaxation energies by 1.5% of their mean and the barriers by 5% of theirs. In narrower gaps those were 1.3%, 7% and 27%, the last mostly in a few cases. Cross-sections typically moved under twofold, but at worst by over 10⁵ (in Ge). By the later, fuller set of those repeats, about one in nine distances between the minima, and one in seven Huang–Rhys factors, moved by 10% or more. Searching 26 crossings in all coordinates changed their barriers by about 20% of their mean, and lowered 5 by over 0.1 eV. In a small cell, VASP's HSE06 repeated 172 sums of the two relaxation energies to 0.3% of their mean in the wider gaps, and to 0.5% in the narrower. In one more it ended in another electronic state, and was 55% higher. A barrier that rests on an extended curve is rough. Searching 61 defects again, with three times the random moves, found a lower state at 7 of their 183 stable charges (4%).", "definitions": "Q is the mass-weighted distance along the straight line from the higher charge's minimum (x = 0) to the lower's (x = 1). A charge's relaxation energy is its energy at the other's structure above its own minimum. Its phonon energy is from the cell's curvature along Q about that minimum, and its Huang–Rhys factor counts the phonons in its relaxation. A barrier on the curves is the least classical energy at which the two states meet, with the carrier at its band's edge. Tunnelling or a crossing off the line can make a real activation energy far lower, and a repulsive centre's field adds to it. Marcus's is (released − λ)²/4λ, for the mean relaxation energy λ, where the two are within twofold. A capture is inverted if it releases more than the final charge's relaxation energy. Light's energies are vertical ones, between the level and that band's edge. They're given where they lie in the gap and both charges keep the carrier on the defect, and don't show that it glows. A width is at half height, for a Gaussian. It takes one vibration along the line for all those in the cell, and so is narrower than they would give wherever soft and stiff ones both take part. A cross-section is for direct capture by many phonons alone, into one final structure, and is the coefficient over √(3kT/m), with the density-of-states mass. It leaves out capture through excited or hydrogen-like states, other vibrations, Auger capture and light, so a real one can be far larger. The carrier is taken to be in its band, though many oxides trap holes by themselves. A host's atom between the sites, with an empty site beside it, has sometimes just swung aside by about 1 Å, with its bonds whole. A small v is a vacancy.", "notes_with_values_in_HSE06_unless_they_name_another_method": ["Some of these results are doubtful; see the notes after them."], "band_gap_eV": {"HSE06": 7.82, "DD-r²SCAN": 10.58, "HISS": 8.97, "r²SCAN": 6.61}, "level_above_valence_band_eV": {"HSE06": 2.84, "DD-r²SCAN": 4.4, "HISS": 3.48, "r²SCAN": 1.97}, "distance_between_the_minima_u½Å": {"HSE06": 2.45, "DD-r²SCAN": 2.47, "HISS": 2.47, "r²SCAN": 2.44}, "longest_move_of_an_atom_Å": {"HSE06": 0.17, "DD-r²SCAN": 0.17, "HISS": 0.16, "r²SCAN": 0.18}, "part_of_each_relaxation_energy_from_ions_beyond_the_cell_eV": 0.33, "states": [{"charge": 0, "net_spin_μB": 1, "structure_in_HSE06": "One Ga lies on a 4-fold site of Si, with 3 O at 1.77 to 1.79 Å and 1 C at 1.99 Å. One C lies on a 2-fold site of O, with 1 Si at 1.86 Å and 1 Ga at 1.99 Å. Those two atoms are 1.99 Å apart.", "relaxation_energy_eV": {"HSE06": 1.08, "DD-r²SCAN": 1.2, "HISS": 1.18, "r²SCAN": 0.92}, "phonon_energy_meV": {"HSE06": 32, "DD-r²SCAN": 33, "HISS": 33, "r²SCAN": 29}, "Huang_Rhys_factor": {"HSE06": 26.0, "DD-r²SCAN": 29.0, "HISS": 28.0, "r²SCAN": 23.0}}, {"charge": -1, "net_spin_μB": 2, "structure_in_HSE06": "One Ga lies on a 4-fold site of Si, with 3 O at 1.81 to 1.82 Å and 1 C at 1.89 Å. One C lies on a 2-fold site of O, with 1 Si at 1.77 Å and 1 Ga at 1.89 Å. Those two atoms are 1.89 Å apart.", "relaxation_energy_eV": {"HSE06": 1.18, "DD-r²SCAN": 1.29, "HISS": 1.26, "r²SCAN": 1.08}, "phonon_energy_meV": {"HSE06": 36, "DD-r²SCAN": 38, "HISS": 37, "r²SCAN": 33}, "Huang_Rhys_factor": {"HSE06": 26.0, "DD-r²SCAN": 28.0, "HISS": 28.0, "r²SCAN": 25.0}}], "electron_capture": {"reaction": "C_O–Ga_Si(0) + e⁻ → C_O–Ga_Si(-1)", "centre": "neutral", "energy_released_eV": {"HSE06": 4.98, "DD-r²SCAN": 6.18, "HISS": 5.5, "r²SCAN": 4.64}, "barrier_on_the_curves_eV": {"HSE06": "over 2.5", "DD-r²SCAN": "over 2.5", "HISS": "over 2.5", "r²SCAN": "over 2.5"}, "Marcus's_barrier_eV": {"HSE06": "over 2.5", "DD-r²SCAN": "over 2.5", "HISS": "over 2.5", "r²SCAN": "over 2.5"}, "emitted_light_eV": {"HSE06": 3.8, "DD-r²SCAN": 4.89, "HISS": 4.23, "r²SCAN": 3.56}, "its_width_at_0_K_eV": {"HSE06": 0.62, "DD-r²SCAN": 0.65, "HISS": 0.64, "r²SCAN": 0.61}, "absorbed_light_that_frees_the_carrier_eV": {"HSE06": 6.06, "DD-r²SCAN": 7.38, "HISS": 6.68, "r²SCAN": 5.57}, "doubts_on_the_cross_section": "In HSE06 the capture releases over three times its relaxation energy, where one vibration gives far too little, and other routes usually take over. The coupling along the line is very weak, as it is where symmetry forbids it, so other vibrations, or a band just past the edge, may carry the capture.", "direct_multiphonon_cross_section_at_300_K_cm²": {"HSE06": "under 1e-24", "DD-r²SCAN": "under 1e-24", "HISS": "under 1e-24", "r²SCAN": "under 1e-24"}, "in_HSE06": {"coupling_eV_per_u½Å": 0.0021, "coupling_taken_at": "C_O–Ga_Si(-1)", "Sommerfeld_factor_at_300_K": 1.0}}, "hole_capture": {"reaction": "C_O–Ga_Si(-1) + h⁺ → C_O–Ga_Si(0)", "centre": "attractive", "energy_released_eV": {"HSE06": 2.84, "DD-r²SCAN": 4.4, "HISS": 3.48, "r²SCAN": 1.97}, "barrier_rests_on_an_extended_curve_in": "HSE06, DD-r²SCAN and HISS", "barrier_on_the_curves_eV": {"DD-r²SCAN": "over 2.5"}, "Marcus's_barrier_eV": {"HSE06": 0.65, "DD-r²SCAN": 2.0, "HISS": 1.04, "r²SCAN": 0.23}, "emitted_light_eV": {"HSE06": 1.77, "DD-r²SCAN": 3.2, "HISS": 2.3, "r²SCAN": 1.04}, "its_width_at_0_K_eV": {"HSE06": 0.59, "DD-r²SCAN": 0.63, "HISS": 0.62, "r²SCAN": 0.55}, "absorbed_light_that_frees_the_carrier_eV": {"HSE06": 4.03, "DD-r²SCAN": 5.69, "HISS": 4.74, "r²SCAN": 3.05}, "doubts_on_the_cross_section": "An attractive centre often captures much faster through its hydrogen-like states.", "direct_multiphonon_cross_section_at_300_K_cm²": {"HSE06": 2.8e-19, "DD-r²SCAN": "under 1e-24", "HISS": 5.8e-22, "r²SCAN": 3.3e-16}, "in_HSE06": {"coupling_eV_per_u½Å": 0.0096, "coupling_taken_at": "C_O–Ga_Si(0)", "Sommerfeld_factor_at_300_K": 63.0, "coefficient_at_300_K_cm³_per_s": 1.6e-12, "cross_section_cm²": {"150 K": 1.9e-19, "450 K": 6.6e-19}, "its_activation_energy_near_300_K_eV": 0.04}}, "agreement_between_methods": {"the_level_lies": {"in the gap's lower half": "HSE06, DD-r²SCAN, HISS and r²SCAN"}, "the_lower_barrier_on_the_curves_is": {"the hole's": "HSE06, HISS and r²SCAN", "neither, within 0.05 eV or both too high": "DD-r²SCAN"}, "the_electron's_capture_is": {"inverted": "HSE06, DD-r²SCAN, HISS and r²SCAN"}, "the_hole's_capture_is": {"inverted": "HSE06, DD-r²SCAN, HISS and r²SCAN"}, "range_of_λ_among_the_hybrids_as_percent_of_its_mean": 9}, "atoms_in_HSE06": {"orbital_that_takes_the_carrier": "By Löwdin's projections at x = 0.5 and one k-point, which can make like atoms differ, it has 82% on C1 (mostly p), and 0% on the half of the atoms that is furthest from the defect.", "bonds_and_near_distances_that_change_most_Å_from_0_to_-1": ["Ga1–C1 1.992 → 1.892", "Si1–C1 1.857 → 1.774", "O2–Ga1 1.785 → 1.824", "Si1–O5 1.595 → 1.629", "O1–Ga1 1.774 → 1.807", "O6–Si1 1.590 → 1.622"], "columns": "atom | place at x = 0, in Å from the defect's middle | move to x = 1, in Å | moments at x = 0 and 1, in μB | Bader charges likewise", "nearest_atoms": ["Ga1 | 0.38 -0.82 0.41 | -0.07 0.13 -0.04 | 0.05 0.12 | 1.95 1.90", "C1 | -0.38 0.82 -0.41 | 0.00 0.10 0.07 | 0.78 1.44 | -0.69 -1.27", "O1 | 2.03 -0.45 0.92 | -0.01 -0.05 -0.06 | 0.00 0.00 | -1.53 -1.55", "O2 | -0.77 -1.28 1.71 | 0.05 -0.07 0.03 | 0.00 0.01 | -1.51 -1.55", "O3 | 0.25 -1.89 -1.03 | -0.05 -0.04 0.06 | 0.02 0.02 | -1.52 -1.55", "Si1 | -1.54 1.47 -1.71 | 0.10 0.01 0.06 | 0.07 0.20 | 3.27 3.25", "O4 | -0.46 1.99 -2.77 | -0.10 0.02 -0.13 | 0.00 0.03 | -1.64 -1.68", "O5 | -2.42 2.54 -0.94 | 0.02 0.10 -0.12 | 0.00 0.02 | -1.66 -1.68", "O6 | -2.38 0.25 -2.29 | 0.04 0.01 0.05 | 0.03 0.03 | -1.66 -1.67"]}, "curves_in_HSE06": {"columns": "x | Q in u½Å | the cell's energy in eV above its own minimum, of C_O–Ga_Si(0) | of C_O–Ga_Si(-1). Brackets mark a point that the curve leaves out, as one charge's electrons are changing their state there or before it, and a dash one that wasn't obtained.", "points": ["-1.92 | -4.70 | 2.604 | 6.422", "-1.41 | -3.45 | 1.402 | 4.486", "-0.92 | -2.25 | 0.597 | 2.929", "-0.44 | -1.07 | 0.137 | 1.698", "0.00 | 0.00 | 0.000 | 0.849", "0.25 | 0.61 | 0.045 | 0.487", "0.50 | 1.22 | 0.183 | 0.221", "0.75 | 1.84 | 0.416 | 0.056", "1.00 | 2.45 | 0.747 | 0.000", "1.40 | 3.42 | 1.472 | 0.148", "1.79 | 4.39 | (2.386) | 0.609", "2.19 | 5.36 | – | 1.406", "2.61 | 6.38 | – | 2.602"]}, "host_crystal": {"primitive_cell_Å": ["4.9192 0.0000 0.0000", "-2.4596 4.2602 0.0000", "0.0000 0.0000 5.4160"], "supercell_matrix": [[-2, 1, 0], [-2, -3, 0], [2, 1, 2]], "nearest_image_Å": 13, "means_over_directions_in_r²SCAN": {"optical_permittivity": 2.4, "static_permittivity": 4.5, "mean_longitudinal_optical_phonon_meV": 124}, "masses_of_one_band_and_valley_in_HSE06": {"electron": {"density_of_states": 0.49, "harmonic_mean": 0.49}, "hole": {"density_of_states": 4.2, "harmonic_mean": 3.0}}}, "notes_on_the_results": {"notes_with_values_in_HSE06_unless_they_name_another_method": ["This C_O–Ga_Si(0) lies 1.36 eV above the lowest that was found at that charge, and so is metastable. The level between the two charges' lowest states is at 4.21 eV from the valence band's edge.", "A level that involves a strongly relaxed state can depend on the cell. "]}, "run_times": ["HSE06 relaxation and search for lower electronic states in our DFT code, 4 runs (144 atoms): 20 to 28 s each on one H100.", "HSE06 in our DFT code: both charges' relaxations, the points of both curves, and the searches for lower electronic states (144 atoms): 170 s on one H100.", "HSE06 relaxation of the perfect supercell, and band edges in the primitive cell, in our DFT code (144 atoms): 15 s on one H200.", "HSE06 electron–phonon couplings with the band edges in our DFT code (144 atoms): 150 s on one H100.", "DD-r²SCAN in our DFT code: both charges' relaxations, the points of both curves, and the searches for lower electronic states (144 atoms): 319 s on one H100.", "DD-r²SCAN relaxation of the perfect supercell, and band edges in the primitive cell, in our DFT code (144 atoms): 14 s on one H200.", "HISS in our DFT code: both charges' relaxations, the points of both curves, and the searches for lower electronic states (144 atoms): 297 s on one H100.", "HISS relaxation of the perfect supercell, and band edges in the primitive cell, in our DFT code (144 atoms): 24 s on one H200.", "r²SCAN in our DFT code: both charges' relaxations, the points of both curves, and the searches for lower electronic states (144 atoms): 848 s on 32 vCPUs (Intel Xeon 6975P-C).", "r²SCAN relaxation of the perfect supercell, and band edges in the primitive cell, in our DFT code (144 atoms): 10 s on 32 vCPUs (AMD EPYC)."]}